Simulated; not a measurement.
{"fragment": "MoF5", "formula": "MoF5", "covered_by": "H*, 9 in the cell, or 7.3 a nm²", "face": "tetragonal MoSi₂(112)", "about": "Part of a network of reactions for the thermal atomic layer deposition of MoSi2 on itself. The slab was cut from the crystal at rev-vdW-DF2's lattice (a = 3.215, c = 7.867 Å), and is 8.3 Å thick, with its lowest 57% of atoms held and Si outermost. In rev-vdW-DF2 it had the lowest surface energy of 19 endings of 9 low-index faces that aren't polar, each in its smallest cell, at chemical potentials midway between those of the film's equilibria with its two neighbouring solids. In rev-vdW-DF2's tests of this slab with Cl, CO and an adatom, a finer k-mesh than the energies' moved an energy of adsorption by up to 0.02 eV (1.8%), a wider cell (where the site was the same) by 0.03 eV (2.3%), and more held layers by 0.09 eV (7.4%), where the percentages are of those energies' mean size. Its outer atoms shift off their symmetric places, in patterns that lie within 0.02 eV a cell of one another. The film is taken to be this form of the crystal, though it may grow in another, or be amorphous.", "method": "Plane-wave PAW DFT in our DFT code. rev-vdW-DF2 made the structures and vibrations, from starts that learned potentials proposed, and r²SCAN+rVV10, optB88-vdW and RPBE are single points on those structures. optB88-vdW is close kin to rev-vdW-DF2, so their agreement shows little. RPBE has no dispersion, so it binds large fragments too weakly, to the slab and to each other. A star marks what is adsorbed. Energies are electronic, with no zero-point energy unless they say so. PET-MAD ran with D3 dispersion. The slab is Mo24Si60, with its lowest 48 atoms held, in a cell of 1.24 nm² by 27.5 Å, with a dipole correction. Its k-mesh is 2×2 shifted for structures and 3×3 for energies, which are extrapolated from a Gaussian smearing of 0.2 eV. Each energy had a search for lower electronic states. rev-vdW-DF2's also tested for a magnet, and the other methods have spin only where it found one. In a bond or a structure the slab's atoms are marked (s) and the layer's (l), and z is from the slab's highest atom under the layer alone. Atoms count as bonded within 1.22 times the sum of their covalent radii plus 0.1 Å, and hollows of different stacking aren't told apart. Wavenumbers are with the slab held still, so by the reduced mass the stretch of a bond to one of its atoms is too low, by up to about half where that atom is much the lighter. The layer is held still too, so the stretch of a heavy atom's bond to one of its light atoms can be several times too low. The layer's copies are spectators, and whatever the equation names is added to them. Every structure has that same count, which stay whole on the slab but are arranged anew, and its energy is taken against the layer alone, as its own search arranged it, which needn't be the lowest way. What is added can squeeze the spectators into the rest of a small cell, which can cost more than on a wide face at this coverage. Only a metal atom that is added, bare or in a complex, may bond to spectators, and not if one of its ligands is their like. Any other bond to one counts as another species, and so as another step. Whether such a layer would form, or last at a process's temperature, isn't tested here.", "the_layer_alone_in_rev-vdW-DF2": {"copies_by_their_bonds": {"H to 1 Si": 6, "H to 1 Mo and 1 Si": 3}}, "known_errors": ["Against 9 binding energies of H, O and small molecules on Ru, Rh and Ir, derived from measurements, the mean absolute error was 0.33 eV (29% of the mean size) in rev-vdW-DF2, 0.49 (43%) in r²SCAN+rVV10, 0.33 (29%) in optB88-vdW and 0.29 (25%) in RPBE. In rev-vdW-DF2, all of them were too strong. RPBE's error is mostly that of NH₃ and two alkanes, which it binds too weakly or not at all. In rev-vdW-DF2, 7 differences between them of over 0.2 eV (0.61 on average) were 25% off, and 100% had the right sign. So rev-vdW-DF2 missed our pass mark (0.2 eV and 25%, with differences under 50% off and 85% right in sign). Trends between faces are barely tested. No measured case had a halogen, a precursor or a large ligand, or was on Mo or a compound.", "In all 26 whole reactions that were checked against tabulated enthalpies (of metal halides, carbonyls and RuO₄), all four methods put the way from the gaseous precursor to the film too far uphill, by a mean 1.6 to 1.9 eV a molecule (47% to 57% of the mean size). Their spread doesn't show this error, and how it's shared among the steps is unknown.", "That check is of clean faces. Among spectators only two values were checked, water's binding among O on Ru and CO's barrier to burning among O on Rh (with 0.44 of a layer, against the measured 0.5), and the mean absolute error was 0.18 eV (20% of the mean size) in rev-vdW-DF2, 0.33 (37%) in r²SCAN+rVV10, 0.18 (21%) in optB88-vdW and 0.27 (30%) in RPBE. These are too few for a pass.", "A lower arrangement may exist. A fragment that is no step's reactant has seldom had such a start.", "Of 161 random states and tops on covered faces, a search twice as long from another seed found one lower by over 0.1 eV for 29 (18%), by 1.12 eV at most, and only a higher one for 25. It found one for 1 of the 2 that had none.", "In 14 random cases with no spin in the narrower cells, VASP's r²SCAN+rVV10 gave the saddles' heights over their two ends within 0.008 eV of this program's on average (1.0% of their mean size), and 0.04 eV at worst."], "search": "The learned potential PET-MAD relaxed 56 starts, and then 32 changes to the lowest. The starts brought the free molecule down onto the layer or into a hole in it, or took its poses from the clean face, so a lower form may lie behind a barrier. Some were set aside, as it broke up (2 starts). Another learned potential relaxed the lowest again. DFT relaxed 6 of the proposed structures.", "reaction": "MoF5(g) → MoF5*", "its_energy_eV": {"covered": {"rev-vdW-DF2": -2.31, "r²SCAN+rVV10": -2.99, "optB88-vdW": -2.36, "RPBE": -1.07, "range": "1.92 eV, 88% of their mean size (0.68 eV without RPBE)", "signs": "agree"}, "clean": {"rev-vdW-DF2": -2.75, "r²SCAN+rVV10": -3.41, "optB88-vdW": -2.87, "RPBE": -1.73}}, "rise_from_the_clean_face_eV": {"rev-vdW-DF2": 0.44, "r²SCAN+rVV10": 0.43, "optB88-vdW": 0.51, "RPBE": 0.66, "range": "0.23 eV, 45% of their mean size (0.08 eV without RPBE)", "signs": "agree"}, "entrance": "PET-MAD pressed the molecule through the layer onto the slab and lifted it off in several ways, and DFT relaxed only the highest point of the lowest one or two, with the height of its centre held and springs that keep its bonds from stretching far, which can raise it. A point whose layer then moved by over 0.8 Å is passed over, so the easiest way in may be lower. It lay 3.7 Å from the slab, and at -0.32 eV against the free molecule in rev-vdW-DF2. So no clear barrier over the gas was seen, but the potential may hide one further in.", "in_rev-vdW-DF2": {"bonded": "Mo to 1 Mo and 2 Si; F to 1 Si (×3)", "bonded_on_the_clean_face": "Mo to 1 Mo and 2 Si; F to 1 Si (×3)", "bonds_to_the_slab_Å": {"Mo1–Mo(s)": [2.85], "Mo1–Si(s)": [2.87, 3.0], "F2–Si(s)": [1.75], "F3–Si(s)": [1.79], "F6–Si(s)": [1.72]}, "own_bonds_Å": {"Mo1–F2": 2.29, "Mo1–F3": 2.11, "Mo1–F4": 1.88, "Mo1–F5": 1.89, "Mo1–F6": 2.19}, "bader_charge_e": -1.83, "bader_charges_e": {"Mo1": 1.84, "F2": -0.85, "F3": -0.81, "F4": -0.57, "F5": -0.62, "F6": -0.82}, "work_function_eV": {"the_layer_alone": 4.85, "with_it": 5.38}, "moment_of_the_cell_μB": 1.96, "to_the_nearest_spectators_Å": ["F2–H(l) 2.68", "F6–H(l) 2.96", "F5–H(l) 3.02"], "structure_Å": "Mo1 0.00 0.00 1.58; F2 1.77 -1.41 1.24; F3 1.66 1.31 1.59; F4 0.36 -0.88 3.20; F5 -1.27 1.30 2.09; F6 -1.68 -1.40 1.58; Mo(s) 0.04 -0.10 -1.27; Si(s) 2.10 1.26 -0.15; Si(s) -1.85 -1.37 -0.14; Si(s) 2.34 -1.13 -0.38; H(l) 2.93 -3.68 0.40; H(l) -3.34 -3.58 0.46; H(l) -3.34 2.73 0.42"}, "doubts": ["Some of these results are doubtful; see the notes after them."], "notes_on_the_results": {"doubts": ["MoF5*, with the layer, moves an atom of the slab by about 0.81 Å, so it doesn't simply lie on the face as that was cut."]}, "run_times": ["a search for a fragment's layers with the learned potential PET-MAD (113 atoms): 2,880 s on 16 vCPUs (AMD EPYC).", "anneals by molecular dynamics, and relaxations with a learned potential, and not DFT (93 atoms): 134 s on one shared H100.", "relaxations with a learned potential, and not DFT, 2 runs (93 to 99 atoms): 2 s each on one shared H100.", "rev-vdW-DF2 relaxation of a slab in our DFT code, 11 runs (93 to 99 atoms): 46 to 2,253 s each on 16 vCPUs (AMD EPYC, Intel Xeon).", "rev-vdW-DF2 single point on a slab in our DFT code, with a search for lower electronic states, 5 runs (93 to 99 atoms): 30 to 394 s each on 16 vCPUs (AMD EPYC).", "a search for a fragment's poses with the learned potential PET-MAD (90 atoms): 601 s on 16 vCPUs (AMD EPYC).", "a search for a fragment's poses among spectators with the learned potential PET-MAD, 2 runs (99 atoms): 534 to 699 s each on 16 vCPUs (AMD EPYC).", "r²SCAN+rVV10 single point on a slab in our DFT code, with a search for lower electronic states, 3 runs (93 to 99 atoms): 132 to 779 s each on 16 vCPUs (AMD EPYC).", "optB88-vdW single point on a slab in our DFT code, with a search for lower electronic states, 3 runs (93 to 99 atoms): 60 to 396 s each on 16 vCPUs (AMD EPYC, Intel Xeon).", "RPBE single point on a slab in our DFT code, with a search for lower electronic states, 3 runs (93 to 99 atoms): 64 to 261 s each on 16 vCPUs (AMD EPYC, Intel Xeon).", "rev-vdW-DF2 force constants of an adsorbate by finite differences in our DFT code (99 atoms): 2,369 s on 16 vCPUs (Intel Xeon).", "rev-vdW-DF2 relaxation with a molecule's height held in our DFT code, with the learned potential PET-MAD choosing the steps, 2 runs (99 atoms): 260 to 480 s each on 16 vCPUs (AMD EPYC)."]}